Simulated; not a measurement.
{"formula": "TiVO4", "space_group": "Cmmm", "property": "electric field gradients and quadrupole couplings", "method": {"name": "r²SCAN+U (U = 1.4 eV on Ti and 1 eV on V)", "program": "dft", "known_error": "In our tests on 74 crystals, none a known magnet or with a U, 83 quadrupole couplings lay typically 10% from the measured ones, but small ones can be far off, and in four salts with nearly degenerate d orbitals Fe's Mössbauer splittings were mostly 1.6 to 3 times too large."}, "notes": ["The gradients are for atoms at rest. Vzz is the tensor's principal value of largest size. A coupling is the size of eQVzz/h, for the isotope's tabulated quadrupole moment Q (Stone, IAEA, INDC(NDS)-0833, 2021). A site's number counts its element's sites in the structure's order.", "The gradients are those of the magnetic state, whose order, uneven filling of the orbitals or slight distortion can give a site a gradient or an asymmetry that the structure's symmetry forbids. Where it makes a site's atoms differ, the largest is given. An NQR line leaves out the hyperfine field of that order, which would split it.", "The remaining notes are on the crystal's structure and ground state.", "r²SCAN+U can choose the wrong magnetic order, or give one to a crystal that really has none.", "A U can give moments to a compound with one d electron that really has none, as it does the metal SrVO₃, and VO₂, whose ions really pair."], "caution": "Some of these results are doubtful; see the notes after them.", "structure": {"cell": {"a": 6.364, "b": 6.409, "c": 2.981}, "sites": [["Ti", "2a", 0, 0, 0], ["V", "2c", 0.5, 0, 0.5], ["O", "4h", 0.2007, 0, 0.5], ["O", "4i", 0, 0.3048, 0]], "relaxed_in": "r²SCAN+U (U = 1.4 eV on Ti and 1 eV on V)", "starting_structure": "a calculated one from the Alexandria database"}, "values": {"sites": {"Ti": {"Vzz_1e21_V_per_m2": 2.57, "asymmetry": 0.77, "isotope": "49Ti", "quadrupole_coupling_size_MHz": 15.4, "highest_NQR_line_MHz": 3.08}, "V": {"Vzz_1e21_V_per_m2": 9.21, "asymmetry": 0.21, "Vzz_axis": "along a (towards a neighbouring O)", "isotope": "51V", "quadrupole_coupling_size_MHz": 11.6, "highest_NQR_line_MHz": 2.47}, "O1": {"Vzz_1e21_V_per_m2": -3.49, "asymmetry": 0.9, "isotope": "17O", "quadrupole_coupling_size_MHz": 2.16, "highest_NQR_line_MHz": 0.581}, "O2": {"Vzz_1e21_V_per_m2": -1.98, "asymmetry": 0.1, "isotope": "17O", "quadrupole_coupling_size_MHz": 1.22, "highest_NQR_line_MHz": 0.367}}}, "ground_state": {"method": "r²SCAN+U", "program": "dft", "energy_above_hull_meV_per_atom": 25, "magnetic_order": "antiferromagnetic"}, "notes_on_the_results": {"notes": ["By Löwdin's projections, V's d orbitals hold 3.10 electrons, and dxy + dx²−y² − (dxz + dyz)/2 − dz² is +0.63, with z along the axis of Vzz. These counts move charge from anions to cations, so they compare only between sites with like neighbours, and to about 0.03 electron. A positive imbalance makes Vzz more positive, but uneven p orbitals, which aren't counted, often outweigh it.", "Where the asymmetry is near 1, Vzz's sign and axis say little.", "The remaining notes are on the crystal's structure and ground state.", "Another structure of this formula, one from Alexandria in space group C2/m, lies 20 meV per atom below the crystal.", "The electrons with a U may settle in several states, and this is the lowest that a search found in this cell."]}, "run_times": {"this_property": ["r²SCAN+U single point with electric field gradients (24 atoms, 192 k-points, spin-polarised): 21 s on 16 vCPUs (AMD EPYC).", "r²SCAN+U single point (24 atoms, 192 k-points, spin-polarised): 26 s on 16 vCPUs (AMD EPYC).", "Together these used 13 vCPU-minutes."]}}